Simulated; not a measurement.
{"formula": "Cu4AuSb", "space_group": "F-43m", "property": "Mössbauer parameters", "of": {"nucleus": "197Au"}, "method": {"name": "r²SCAN", "program": "dft", "known_error": "In our tests on ten salts, and no alloy, its splittings missed the measured ones by 0.4 mm/s on average, and by as much where they were small."}, "notes": ["The parameters are for atoms at rest. They are calculated with harder PAW data than usual. Velocities are for the γ ray of 77.3 keV.", "The values leave out spin–orbit coupling."], "values": {"sites": {"Au": {"isomer_shift_mm_per_s": null, "quadrupole_splitting_mm_per_s": 0}}}, "structure": {"cell": {"a": 7.01}, "sites": [["Cu", "16e", 0.6253, 0.6253, 0.6253], ["Au", "4a", 0, 0, 0], ["Sb", "4c", 0.25, 0.25, 0.25]], "relaxed_in": "r²SCAN", "starting_structure": "a calculated one from the Alexandria database"}, "ground_state": {"method": "r²SCAN", "program": "dft", "energy_above_hull_meV_per_atom": 108, "magnetic_order": "none"}, "notes_on_the_results": {"notes": ["At Au the isomer shift comes out as +0.11 mm/s.", "By Löwdin's projections, Au's d orbitals hold 9.74 electrons. These counts move charge from anions to cations, so they compare only between sites with like neighbours, and to about 0.03 electron.", "The isomer shift is against a source in Pt, from the density at the nucleus by a straight line that is fitted to the measured shifts of 12 sites. It misses those by nearly a fifth of their range, so the shift isn't given as a value."]}, "run_times": {"this_property": ["r²SCAN single point with electric field gradients, 2 runs (6 atoms, 800 eV cutoff): 58 s (13×13×13 k-mesh) and 1.9 min (17×17×17 k-mesh) on 4 vCPUs (Intel Xeon).", "r²SCAN single point (6 atoms, 1,024 k-points): 8 s on 4 vCPUs (Intel Xeon).", "Together these used 12 vCPU-minutes."]}}